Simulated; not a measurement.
{"formula": "TlCrBr2F", "space_group": "P4/mmm", "property": "Bader charges", "method": {"name": "r²SCAN+U+rVV10 (U = 1 eV on Cr), with Bader's analysis of the density", "program": "our DFT code", "known_error": "In our tests on over 100 crystals, our DFT code's and VASP's mean charges of an element differed by 0.01 e in the median, and by about 0.3 e at most, in perchlorates, where our DFT code's match a calculation with all the electrons."}, "notes": ["A Bader charge is not an oxidation state: in a salt it's usually smaller, and in an alloy it also counts how the atoms share the space.", "Our own script averages the atoms' charges, and gives any maximum of the density on a bond between two like atoms of a non-metal or metalloid to those atoms.", "Electrons between the atoms, as in an electride, count as an atom's unless the density has a maximum there.", "The values leave out spin–orbit coupling.", "The remaining notes are on the crystal's structure and ground state.", "r²SCAN+U+rVV10 can choose the wrong magnetic order, or give one to a crystal that really has none."], "caution": "The crystal's structure or ground state is in some doubt; see the notes after the results.", "values": {"mean_charges_e": {"Tl": 0.7, "Cr": 1.47, "Br": -0.68, "F": -0.8}, "mean_basin_volumes_Å3": {"Tl": 28.6, "Cr": 11.6, "Br": 31.3, "F": 14.6}}, "structure": {"cell": {"a": 5.475, "c": 3.914}, "sites": [["Tl", "1a", 0, 0, 0], ["Cr", "1d", 0.5, 0.5, 0.5], ["Br", "2e", 0, 0.5, 0.5], ["F", "1c", 0.5, 0.5, 0]], "relaxed_in": "r²SCAN+U+rVV10 (U = 1 eV on Cr)", "starting_structure": "a calculated one from the Alexandria database"}, "ground_state": {"method": "r²SCAN+U+rVV10", "program": "our DFT code", "energy_above_hull_meV_per_atom": 10, "magnetic_order": "antiferromagnetic"}, "notes_on_the_results": {"notes": ["The remaining notes are on the crystal's structure and ground state.", "The lowest calculated mixture of competing phases rests on the fitted energy of Cr, with which that metal's compounds are usually off by 0.1 eV for each of its atoms, and seldom by over 0.3. Alloys and other metal-rich compounds of Cr are left out in r²SCAN+U+rVV10, and one of them might lower the mixture.", "The Cr ions lie on a symmetry axis and, by a rough count from the net moment, may have their d level partly filled, and no run started from a Jahn–Teller distortion that alternates from ion to ion. So r²SCAN+U+rVV10 could have missed a gap that needs such a distortion, or an order of the orbitals or charges.", "The crystal comes out as a metal with its U, which suits insulators: a U favours moments, and an order of charges or orbitals that would open a gap can be missed."]}, "run_times": {"this_property": ["Our DFT code, r²SCAN+U+rVV10 single point with Bader charges (10 atoms, 392 k-points, spin-polarised): 25 s on 16 vCPUs (Intel Xeon)."]}}